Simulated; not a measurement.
{"formula": "CaCuP2O7", "space_group": "P-1", "property": "band gap", "method": {"name": "HSE06, without phonons or spin–orbit coupling", "program": "dft", "known_error": "In our tests on nine magnetic oxides of copper, HSE06's gap was always wider than the measured one, by 1.4 eV on average."}, "notes": ["Whether the gap is direct is judged in the zone of the magnetic cell, which is twice as large as the crystal's primitive cell and folds its bands.", "Excitations within a partly filled d shell can absorb light far below this gap.", "The remaining notes are on the crystal's structure and ground state.", "r²SCAN can choose the wrong magnetic order, or give one to a crystal that really has none."], "structure": {"cell": {"a": 6.153, "b": 6.378, "c": 7.056, "alpha": 82.04, "beta": 89.17, "gamma": 68.27}, "sites": [["Ca", "2i", 0.2166, 0.2669, 0.3745], ["Cu", "2i", 0.23, 0.8872, 0.8362], ["P", "2i", 0.2569, 0.7781, 0.3723], ["P", "2i", 0.3386, 0.3486, 0.8809], ["O", "2i", 0.0983, -0.0096, 0.2398], ["O", "2i", 0.1384, 0.623, 0.4605], ["O", "2i", 0.1657, 0.5934, 0.8718], ["O", "2i", 0.2475, 0.1963, 0.787], ["O", "2i", 0.3778, 0.8597, 0.5157], ["O", "2i", 0.4468, 0.626, 0.2414], ["O", "2i", 0.441, 0.2459, 0.0848]], "relaxed_in": "r²SCAN", "starting_structure": "a calculated one from the Materials Project"}, "values": {"band_gap_eV": 4.25, "gap_type": "indirect, but nearly direct", "least_direct_gap_eV": 4.27, "sizes_of_the_largest_moments_within_atomic_spheres_μB": {"Cu": 0.79}}, "ground_state": {"method": "r²SCAN", "program": "dft", "energy_above_hull_meV_per_atom": 12, "band_gap_eV": 1.87, "magnetic_order": "antiferromagnetic"}, "notes_on_the_results": {"notes": ["The remaining notes are on the crystal's structure and ground state.", "The crystal lies 12 meV per atom above another structure of this formula, a measured one (COD 1001428) in space group P2_1/c."]}, "run_times": {"this_property": ["HSE06 single point with band energies (44 atoms, 18 k-points, bands at 10 k-points, spin-polarised): 74 s on 32 vCPUs (AMD EPYC)."]}}